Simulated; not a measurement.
{"material": "Si₀.₄₆₈₇₅Ge₀.₅₃₁₂₅/Si on Si₀.₇₅Ge₀.₂₅(001)", "family": "junctions of silicon, germanium and tin", "design": {"substrate": "Si0.75Ge0.25", "face": "001", "first": "Si0.46875Ge0.53125", "second": "Si"}, "junction": "Si₀.₄₆₈₇₅Ge₀.₅₃₁₂₅/Si on Si₀.₇₅Ge₀.₂₅(001)", "substrate": "Si0.75Ge0.25", "face": "001", "method": "VASP. Each layer is strained to the substrate's lattice and relaxed in r²SCAN+rVV10. Its band edges are HSE06's, plus the shift that spin–orbit coupling gives the valence edge in r²SCAN. A superlattice of the two, relaxed in r²SCAN, lines them up. An alloy's conduction edge is the centre of its lowest unfolded valley. Its valence edge comes from the centre of its cell's three top levels, split again by the standard three-band formula, with its parents' calculated splitting under this strain and the cell's own strength of spin–orbit coupling.", "check_against_measurements": {"summary": "Against 19 measured junctions on (001), the barrier for holes missed by 0.10 eV on average, which passed narrowly. Most were measured by only one laboratory each, 17 have pure silicon as one side, and only three differ in tin, by up to 10%. The four barriers for electrons all join silicon to alloys with at most 35% germanium, so those in germanium-rich or tin alloys are unchecked, as are junctions of germanium with its tin alloys, the (110) face and the gaps.", "properties": {"barrier for holes": {"bar": "met", "least_change_taken_as_resolved": "0.2 eV"}, "barrier for electrons": {"bar": "missed, with only four measured junctions against the six needed, though those were 0.05 eV off on average", "least_change_taken_as_resolved": "0.2 eV"}}}, "limits": "The atoms are at rest and the interfaces abrupt. Each layer is taken as coherent and uniform, whether or not it could be grown so. This method's gaps are mostly too small, by up to about 0.3 eV in cubic III–V compounds, 0.5 in cubic II–VI ones and 0.9 in ZnO, so it can close a narrow gap that is really open. Against the centre of the top levels in cells of 256 atoms, in r²SCAN without spin–orbit coupling, an alloy's valence edge was mostly within 0.04 eV, but up to 0.12 too low in alloys of very unlike anions, whose highest, partly localised level lay up to 0.18 above it. The small cell also mixes the valleys, so the conduction edge can lie 0.3 eV above the cell's lowest level, and is then uncertain by about 0.1.", "definition": "A barrier is the step in energy that a carrier meets in passing from the first layer into the second, as the mean of the superlattice's two interfaces. For electrons it is the second layer's conduction edge less the first's, and for holes the first layer's valence edge less the second's.", "barriers_eV": {"HSE06": {"electrons": -0.344, "holes": 0.368}, "HSE06 with spin–orbit coupling": {"electrons": -0.344, "holes": 0.426}}, "alignment_as_calculated": "of type II, with electrons in the second layer and holes in the first, whose edges lie 0.53 eV apart", "first_layer": {"material": "Si0.46875Ge0.53125", "cell": "one special quasirandom structure of 32 atoms", "unstrained_a_by_Vegards_law_A": 5.548, "mean_strain_in_plane_percent": -1.12, "strain_along_growth_axis_percent": 0.61, "mean_tensile_stress_in_plane_GPa": -1.6, "mean_bond_lengths_A": {"Ge–Ge": 2.429, "Si–Ge": 2.386, "Si–Si": 2.35}, "band_gap_eV": {"HSE06": 0.94, "HSE06 with spin–orbit coupling": 0.879}, "HSE06_valleys_above_conduction_edge_eV": {"Δ": [0.0, 0.0, 0.13], "X": [0.13, 0.12, 0.24], "L": [0.48, 0.49, 0.49, 0.5], "Γ": [1.57]}, "splitting_of_top_two_valence_bands_from_its_parents_under_this_strain_eV": 0.073, "small_cells_own_highest_level_above_the_valence_edge_eV": 0.003, "structure_before_relaxing": {"cell_A": [[7.758, 0.0, 0.0], [0.0, 7.758, 0.0], [0.0, 0.0, 11.214]], "symbols": ["Ge", "Ge", "Ge", "Ge", "Si", "Si", "Si", "Ge", "Ge", "Si", "Ge", "Ge", "Si", "Ge", "Ge", "Ge", "Ge", "Si", "Si", "Si", "Si", "Ge", "Si", "Si", "Ge", "Ge", "Ge", "Si", "Si", "Si", "Ge", "Si"], "positions_A": [[0.0, 0.0, 0.701], [1.94, 0.0, 2.103], [1.94, 1.94, 3.504], [0.0, 1.94, 4.906], [0.0, 0.0, 6.308], [1.94, 0.0, 7.71], [1.94, 1.94, 9.111], [0.0, 1.94, 10.513], [0.0, 3.879, 0.701], [1.94, 3.879, 2.103], [1.94, 5.819, 3.504], [0.0, 5.819, 4.906], [0.0, 3.879, 6.308], [1.94, 3.879, 7.71], [1.94, 5.819, 9.111], [0.0, 5.819, 10.513], [3.879, 0.0, 0.701], [5.819, 0.0, 2.103], [5.819, 1.94, 3.504], [3.879, 1.94, 4.906], [3.879, 0.0, 6.308], [5.819, 0.0, 7.71], [5.819, 1.94, 9.111], [3.879, 1.94, 10.513], [3.879, 3.879, 0.701], [5.819, 3.879, 2.103], [5.819, 5.819, 3.504], [3.879, 5.819, 4.906], [3.879, 3.879, 6.308], [5.819, 3.879, 7.71], [5.819, 5.819, 9.111], [3.879, 5.819, 10.513]]}, "structure_after_relaxing": {"cell_A": [[7.758, 0.0, 0.0], [0.0, 7.758, 0.0], [0.0, 0.0, 11.164]], "symbols": ["Ge", "Ge", "Ge", "Ge", "Si", "Si", "Si", "Ge", "Ge", "Si", "Ge", "Ge", "Si", "Ge", "Ge", "Ge", "Ge", "Si", "Si", "Si", "Si", "Ge", "Si", "Si", "Ge", "Ge", "Ge", "Si", "Si", "Si", "Ge", "Si"], "positions_A": [[-0.036, 0.014, 0.722], [1.955, 0.003, 2.098], [1.97, 1.97, 3.51], [-0.027, 1.939, 4.904], [0.025, 0.013, 6.312], [1.956, 0.031, 7.649], [1.97, 1.912, 9.048], [-0.0, 1.94, 10.41], [0.026, 3.866, 0.722], [1.957, 3.874, 2.098], [1.971, 5.787, 3.512], [0.0, 5.819, 4.941], [-0.031, 3.866, 6.312], [1.954, 3.849, 7.648], [1.971, 5.849, 9.048], [-0.004, 5.819, 10.463], [3.914, 0.012, 0.662], [5.8, 0.03, 2.12], [5.788, 1.911, 3.511], [3.904, 1.939, 4.904], [3.856, 0.011, 6.259], [5.805, 0.026, 7.654], [5.789, 1.967, 9.048], [3.879, 1.94, 10.412], [3.853, 3.868, 0.662], [5.801, 3.85, 2.121], [5.788, 5.85, 3.512], [3.88, 5.818, 4.937], [3.911, 3.868, 6.258], [5.804, 3.852, 7.654], [5.788, 5.788, 9.048], [3.883, 5.819, 10.461]]}}, "second_layer": {"material": "Si", "cell": "four atoms", "unstrained_a_by_Vegards_law_A": 5.432, "mean_strain_in_plane_percent": 0.99, "strain_along_growth_axis_percent": -0.77, "mean_tensile_stress_in_plane_GPa": 1.8, "mean_bond_lengths_A": {"Si–Si": 2.362}, "band_gap_eV": {"HSE06": 0.964, "HSE06 with spin–orbit coupling": 0.961}, "HSE06_valleys_above_conduction_edge_eV": {"Δ": [0.16, 0.16, 0.0], "X": [0.31, 0.31, 0.16], "L": [1.12, 1.12, 1.12, 1.12], "Γ": [2.22]}, "r2SCAN_splitting_of_top_two_valence_bands_eV": 0.117, "structure_before_relaxing": {"cell_A": [[3.879, 0.0, 0.0], [0.0, 3.879, 0.0], [0.0, 0.0, 5.382]], "symbols": ["Si", "Si", "Si", "Si"], "positions_A": [[0.0, 0.0, 0.673], [1.94, 0.0, 2.018], [1.94, 1.94, 3.364], [0.0, 1.94, 4.709]]}, "structure_after_relaxing": {"cell_A": [[3.879, 0.0, 0.0], [0.0, 3.879, 0.0], [0.0, 0.0, 5.39]], "symbols": ["Si", "Si", "Si", "Si"], "positions_A": [[-0.0, 0.0, 0.674], [1.94, -0.0, 2.021], [1.94, 1.94, 3.369], [0.0, 1.94, 4.716]]}}, "superlattice_before_relaxing": {"cell_A": [[7.758, 0.0, 0.0], [0.0, 7.758, 0.0], [0.0, 0.0, 32.916]], "symbols": ["Ge", "Ge", "Ge", "Ge", "Si", "Si", "Si", "Ge", "Ge", "Si", "Ge", "Ge", "Si", "Ge", "Ge", "Ge", "Ge", "Si", "Si", "Si", "Si", "Ge", "Si", "Si", "Ge", "Ge", "Ge", "Si", "Si", "Si", "Ge", "Si", "Ge", "Ge", "Ge", "Ge", "Ge", "Si", "Ge", "Ge", "Ge", "Si", "Si", "Si", "Ge", "Ge", "Ge", "Si", "Si", "Si", "Si", "Si", "Si", "Si", "Si", "Si", "Si", "Si", "Si", "Si", "Si", "Si", "Si", "Si", "Si", "Si", "Si", "Si", "Si", "Si", "Si", "Si", "Si", "Si", "Si", "Si", "Si", "Si", "Si", "Si", "Si", "Si", "Si", "Si", "Si", "Si", "Si", "Si", "Si", "Si", "Si", "Si", "Si", "Si", "Si", "Si"], "positions_A": [[7.722, 0.014, 0.722], [1.955, 0.003, 2.098], [1.97, 1.97, 3.51], [7.732, 1.939, 4.904], [0.025, 0.013, 6.312], [1.956, 0.031, 7.649], [1.97, 1.912, 9.048], [0.0, 1.94, 10.41], [0.026, 3.866, 0.722], [1.957, 3.874, 2.098], [1.971, 5.787, 3.512], [0.0, 5.819, 4.941], [7.727, 3.866, 6.312], [1.954, 3.849, 7.648], [1.971, 5.849, 9.048], [7.754, 5.819, 10.463], [3.914, 0.012, 0.662], [5.8, 0.03, 2.12], [5.788, 1.911, 3.511], [3.904, 1.939, 4.904], [3.856, 0.011, 6.259], [5.805, 0.026, 7.654], [5.789, 1.967, 9.048], [3.879, 1.94, 10.412], [3.853, 3.868, 0.662], [5.801, 3.85, 2.121], [5.788, 5.85, 3.512], [3.88, 5.818, 4.937], [3.911, 3.868, 6.258], [5.804, 3.852, 7.654], [5.788, 5.788, 9.048], [3.883, 5.819, 10.461], [7.722, 0.014, 11.886], [1.955, 0.003, 13.261], [1.97, 1.97, 14.674], [7.732, 1.939, 16.067], [0.026, 3.866, 11.886], [1.957, 3.874, 13.262], [1.971, 5.787, 14.676], [0.0, 5.819, 16.105], [3.914, 0.012, 11.826], [5.8, 0.03, 13.284], [5.788, 1.911, 14.674], [3.904, 1.939, 16.068], [3.853, 3.868, 11.826], [5.801, 3.85, 13.285], [5.788, 5.85, 14.676], [3.88, 5.818, 16.1], [0.0, 0.0, 17.419], [1.94, 0.0, 18.767], [1.94, 1.94, 20.114], [0.0, 1.94, 21.462], [0.0, 0.0, 22.81], [1.94, 0.0, 24.157], [1.94, 1.94, 25.505], [0.0, 1.94, 26.852], [0.0, 0.0, 28.2], [1.94, 0.0, 29.547], [1.94, 1.94, 30.895], [0.0, 1.94, 32.242], [0.0, 3.879, 17.419], [1.94, 3.879, 18.767], [1.94, 5.819, 20.114], [0.0, 5.819, 21.462], [0.0, 3.879, 22.81], [1.94, 3.879, 24.157], [1.94, 5.819, 25.505], [0.0, 5.819, 26.852], [0.0, 3.879, 28.2], [1.94, 3.879, 29.547], [1.94, 5.819, 30.895], [0.0, 5.819, 32.242], [3.879, 0.0, 17.419], [5.819, 0.0, 18.767], [5.819, 1.94, 20.114], [3.879, 1.94, 21.462], [3.879, 0.0, 22.81], [5.819, 0.0, 24.157], [5.819, 1.94, 25.505], [3.879, 1.94, 26.852], [3.879, 0.0, 28.2], [5.819, 0.0, 29.547], [5.819, 1.94, 30.895], [3.879, 1.94, 32.242], [3.879, 3.879, 17.419], [5.819, 3.879, 18.767], [5.819, 5.819, 20.114], [3.879, 5.819, 21.462], [3.879, 3.879, 22.81], [5.819, 3.879, 24.157], [5.819, 5.819, 25.505], [3.879, 5.819, 26.852], [3.879, 3.879, 28.2], [5.819, 3.879, 29.547], [5.819, 5.819, 30.895], [3.879, 5.819, 32.242]]}, "superlattice_after_relaxing": {"cell_A": [[7.758, 0.0, 0.0], [0.0, 7.758, 0.0], [0.0, 0.0, 32.916]], "symbols": ["Ge", "Ge", "Ge", "Ge", "Si", "Si", "Si", "Ge", "Ge", "Si", "Ge", "Ge", "Si", "Ge", "Ge", "Ge", "Ge", "Si", "Si", "Si", "Si", "Ge", "Si", "Si", "Ge", "Ge", "Ge", "Si", "Si", "Si", "Ge", "Si", "Ge", "Ge", "Ge", "Ge", "Ge", "Si", "Ge", "Ge", "Ge", "Si", "Si", "Si", "Ge", "Ge", "Ge", "Si", "Si", "Si", "Si", "Si", "Si", "Si", "Si", "Si", "Si", "Si", "Si", "Si", "Si", "Si", "Si", "Si", "Si", "Si", "Si", "Si", "Si", "Si", "Si", "Si", "Si", "Si", "Si", "Si", "Si", "Si", "Si", "Si", "Si", "Si", "Si", "Si", "Si", "Si", "Si", "Si", "Si", "Si", "Si", "Si", "Si", "Si", "Si", "Si"], "positions_A": [[7.727, 0.004, 0.707], [1.946, -0.003, 2.111], [1.966, 1.971, 3.512], [7.732, 1.938, 4.909], [0.025, 0.013, 6.316], [1.956, 0.031, 7.648], [1.969, 1.912, 9.045], [-0.0, 1.94, 10.406], [0.019, 3.877, 0.707], [1.947, 3.881, 2.103], [1.967, 5.786, 3.524], [0.0, 5.818, 4.952], [7.727, 3.865, 6.315], [1.955, 3.848, 7.648], [1.97, 5.85, 9.046], [7.754, 5.819, 10.46], [3.909, 0.003, 0.686], [5.81, 0.023, 2.126], [5.792, 1.91, 3.513], [3.904, 1.938, 4.903], [3.856, 0.012, 6.259], [5.804, 0.026, 7.654], [5.79, 1.967, 9.044], [3.88, 1.94, 10.406], [3.859, 3.878, 0.687], [5.81, 3.857, 2.136], [5.792, 5.852, 3.525], [3.88, 5.818, 4.941], [3.912, 3.867, 6.259], [5.803, 3.851, 7.653], [5.788, 5.787, 9.045], [3.883, 5.819, 10.455], [7.721, 0.016, 11.881], [1.957, 0.006, 13.249], [1.975, 1.963, 14.67], [7.732, 1.939, 16.06], [0.028, 3.865, 11.881], [1.959, 3.871, 13.259], [1.975, 5.793, 14.659], [-0.0, 5.818, 16.077], [3.915, 0.013, 11.818], [5.798, 0.032, 13.281], [5.784, 1.917, 14.671], [3.904, 1.938, 16.073], [3.851, 3.867, 11.818], [5.8, 3.847, 13.273], [5.784, 5.844, 14.659], [3.881, 5.818, 16.088], [0.002, 0.004, 17.459], [1.948, 0.005, 18.785], [1.943, 1.941, 20.13], [0.0, 1.939, 21.47], [0.001, -0.001, 22.814], [1.939, -0.0, 24.16], [1.94, 1.939, 25.504], [0.0, 1.94, 26.848], [-0.001, -0.0, 28.191], [1.937, -0.002, 29.534], [1.935, 1.934, 30.879], [-0.001, 1.94, 32.224], [-0.01, 3.874, 17.459], [1.948, 3.873, 18.775], [1.943, 5.817, 20.121], [0.002, 5.819, 21.468], [0.0, 3.88, 22.814], [1.939, 3.879, 24.16], [1.94, 5.819, 25.504], [0.0, 5.819, 26.847], [0.002, 3.88, 28.191], [1.937, 3.882, 29.543], [1.935, 5.825, 30.889], [-0.007, 5.819, 32.231], [3.878, 0.002, 17.424], [5.812, -0.001, 18.785], [5.816, 1.937, 20.131], [3.879, 1.939, 21.476], [3.878, -0.001, 22.817], [5.819, -0.0, 24.159], [5.819, 1.94, 25.504], [3.878, 1.94, 26.849], [3.88, -0.0, 28.194], [5.821, -0.0, 29.539], [5.823, 1.946, 30.876], [3.88, 1.94, 32.208], [3.89, 3.876, 17.424], [5.812, 3.879, 18.794], [5.816, 5.82, 20.131], [3.877, 5.819, 21.473], [3.879, 3.88, 22.817], [5.819, 3.88, 24.159], [5.819, 5.818, 25.504], [3.879, 5.819, 26.849], [3.876, 3.88, 28.194], [5.82, 3.88, 29.53], [5.823, 5.813, 30.878], [3.885, 5.819, 32.214]]}, "run_times": ["r²SCAN+rVV10 relaxation of a strained layer in VASP, 2 runs (4 to 32 atoms): 111 to 892 s each on 16 vCPUs (AMD EPYC).", "r²SCAN and HSE06 levels of a strained layer in VASP, 2 runs (4 to 32 atoms): 34 to 1,890 s each on 16 vCPUs (Intel Xeon).", "r²SCAN levels of a strained layer, without and with spin–orbit coupling, in VASP, 2 runs (4 to 32 atoms): 35 to 448 s each on 16 vCPUs (AMD EPYC, Intel Xeon).", "r²SCAN relaxation of the superlattice in VASP (96 atoms): 430 s on 60 vCPUs (AMD EPYC)."]}